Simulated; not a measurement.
{"formula": "YPO4", "space_group": "I4_1/amd", "property": "the optical frequencies, with the atoms that move in each", "method": {"name": "lattice dynamics at Γ, starting from the crystal as relaxed in optB86b-vdW", "program": "VASP 6.6.1", "run_in": "optB86b-vdW", "as_run": ["VASP calculated the vibrations at Γ from displacements in optB86b-vdW, for the relaxed crystal."], "in_general": "The harmonic frequencies at the zone centre of the primitive cell are calculated in the ground state's own method and magnetic order, for a metal or an insulator. They leave out the longitudinal shift, anharmonicity and the rest of the zone, so they can't show that a crystal is stable. Against 15 or more crystals' measurements, r²SCAN's and HSE06's highest frequency was typically 2 or 3% off, more if soft. Our DFT code gives the force constants, or VASP the forces on displaced atoms, from which our own scripts take them. The scripts impose the crystal's symmetry and the acoustic sum rule, and find the modes."}, "notes": ["VASP calculated the vibrations at Γ from displacements in optB86b-vdW, for the relaxed crystal."], "values": {"lowest_optical_vibration_at_Γ_in_cm⁻¹": 106, "highest_vibration_at_Γ_without_the_longitudinal_shift_in_cm⁻¹": 1024}, "structure": {"origin_choice": 2, "cell": {"a": 6.907, "c": 6.042}, "sites": [["Y", "4a", 0, 0.75, 0.125], ["P", "4b", 0, 0.25, 0.375], ["O", "16h", 0, 0.0745, 0.2146]], "relaxed_in": "optB86b-vdW", "starting_structure": "a measured one from the Crystallography Open Database"}, "notes_on_the_results": {"notes": ["Optical vibrations at Γ in cm⁻¹, each with the element that has the largest share of its kinetic energy: 106 (100% O), 149 (×2, 55% O), 179 (84% Y), 200 (×2, 59% Y), 219 (×2, 46% Y), 222 (100% O), 291 (×2, 68% O), 292 (49% Y), 304 (61% O), 309 (100% O), 327 (×2, 92% O), 395 (100% O), 462 (100% O), 491 (×2, 71% O), 532 (100% O), 549 (×2, 77% O), 608 (65% O), 627 (70% O), 947 (100% O), 956 (×2, 59% O), 958 (100% O), 986 (×2, 59% O), 1023 (60% O), 1024 (55% O). In a polar crystal these are the transverse frequencies.", "Each element's frequency in cm⁻¹, if one of its atoms moved in every primitive cell, all in step, with the other atoms held, as a root mean square over sites and directions: Y 204, P 710 and O 573. The root mean square of all the frequencies at Γ, with the three acoustic ones as zero, is 557 cm⁻¹."]}, "run_times": {"this_calculation": ["VASP, optB86b-vdW forces in one displaced cell for Γ phonons, 12 runs (12 atoms, 4×4×4 k-mesh): 87 s to 2.8 min each on 16 vCPUs, summing to 24 min."]}}